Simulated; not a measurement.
{"formula": "In4AsP3", "space_group": "P-43m", "property": "a dopant's or impurity's charge states, levels and formation energy", "of": {"defect": "interstitial N"}, "series": ["Guests between the atoms in In4AsP3 (P-43m)", "N between the atoms in different crystals"], "results": {"r²SCAN+rVV10": {"method": {"name": "r²SCAN+rVV10 supercell at one k-point, searched from several starting structures in PBEsol, corrected for its size, and set against HSE06's band edges, with the energies of the states that are stable or nearly so from a larger supercell of 96 atoms at four k-points", "program": "VASP 6.6.1 for the supercells and the alignment of the band edges, and our DFT code for the host's permittivities, gap in HSE06 and competing phases, with our own scripts for the search, the relaxations and the size correction", "known_error": "As it's run here, against 10 measured levels of interstitials (all in Si or Ge), this method was 0.08 eV off on average, or 7% of the gap (18% at worst), where guessing mid-gap is 27% off. Any that it didn't find in the gap (2) count as at its edge. That passed our mark. The tests of the method as it's run here weren't blind: the calculation, and our rules for which values count, were refined after results on those cases had been seen, though nothing was fitted to them. Formation energies were checked only for 8 interstitial 3d metals in Si, and were 0.43 eV (16%) from measured ones on average, and mostly too low.", "formation_energies": "They are VASP's, all raised by 0.14 eV, which is our DFT code's difference from it on single points at a charge of 0, each with its own elements. That is because VASP's PAW files here are lighter."}, "values": {"host_band_gap_in_HSE06_eV": 1.15, "stable_charges": [1, 0], "transition_levels": [{"charges": "+1/0", "above_valence_band_eV": 0.36, "below_conduction_band_eV": 0.78}], "formation_energy_with_fermi_level_at_valence_band_top_eV": {"+3": 3.63, "+2": 3.02, "+1": 2.87, "0": 3.23, "-1": 4.53}, "formation_energy_with_fermi_level_in_mid_gap_eV": 3.23, "growth_for_these_energies": {"favours_the_defect": "most", "chemical_potentials_from_elements_at_0_K_eV": {"N": -1.03}, "in_equilibrium_with": ["N₂ gas at 1000 K and 1 bar"]}, "unpaired_electrons": {"+1": null, "0": 1}, "capture_of_a_carrier": {"check_of_the_relaxation_energy": {"method": "r²SCAN+rVV10 in VASP, on its own structures, corrected for each cell's size", "in_the_first_supercell_at_one_k_point_eV": 0.26, "in_96_atoms_with_four_k_points_eV": 0.26}, "charge_before": 1, "captures": "electron", "zero_phonon_line_eV": 0.78, "relaxation_energy_eV": 0.26, "mean_phonon_energy_meV": 36, "huang_rhys_factor": 7.1, "classical_barrier_to_nonradiative_capture_eV": 0.27, "emission_peak_if_radiative_eV": 0.53, "emission_width_at_300_K_eV": 0.29}}, "bader_charges": {"method": "Bader's partition of r²SCAN+rVV10's density in our DFT code, on VASP's structures and spins, in units of e. They are usually much smaller than formal charges.", "by_the_cell's_charge": {"+1": {"guest": -1.66, "nearest_neighbours": [{"element": "P", "count": 1, "mean_charge": 0.57, "in_the_perfect_crystal": -0.96}]}, "0": {"guest": -1.82, "nearest_neighbours": [{"element": "P", "count": 1, "mean_charge": 0.48, "in_the_perfect_crystal": -0.96}]}}}, "second_code": {"method": "Our DFT code repeated the stable states in r²SCAN+rVV10 as single points on VASP's structures and spins, with its own PAW files and its own energies of the elements. It then searched each for a lower electronic state, with the spin free and the atoms held. The structures, the band edges, any change in a larger supercell and any hydrogen-like estimate are taken from the first calculation, so those aren't checked.", "levels_above_valence_band": {"(+1/0)": {"VASP_eV": 0.36, "dft_eV": 0.36, "difference_as_percent_of_the_gap": -0.3}}, "formation_energy_from_the_elements_in_mid_gap": {"VASP_eV": 2.06, "dft_eV": 2.2, "difference_as_percent": 6.8}, "search_by_charge": {"+1": "It found no state more than 0.05 eV lower.", "0": "It found no state more than 0.05 eV lower."}}}, "HSE06": {"method": {"name": "HSE06 supercell at one k-point, with the atoms relaxed from where r²SCAN+rVV10 left them after a search in PBEsol, and corrected for its size, with r²SCAN+rVV10's changes of energy in a larger supercell of 96 atoms at four k-points", "program": "Our DFT code, after the semilocal runs in VASP 6.6.1, with our own scripts for the search, the relaxations and the size correction", "known_error": "As it's run here, against 9 measured levels of interstitials (all in Si or Ge), this method was 0.13 eV off on average, or 12% of the gap (28% at worst), where guessing mid-gap is 26% off. Any that it didn't find in the gap (2) count as at its edge. That missed our pass mark, since it lacked over a fifth of the levels. It gave no value for 1 more. The tests of the method as it's run here weren't blind: the calculation, and our rules for which values count, were refined after results on those cases had been seen, though nothing was fitted to them."}, "values": {"host_band_gap_eV": 1.15, "stable_charges": [1, 0], "transition_levels": [{"charges": "+1/0", "above_valence_band_eV": 0.32, "below_conduction_band_eV": 0.83}], "capture_of_a_carrier": {"check_of_the_relaxation_energy": {"method": "r²SCAN+rVV10 in VASP, on its own structures, corrected for each cell's size", "in_the_first_supercell_at_one_k_point_eV": 0.26, "in_96_atoms_with_four_k_points_eV": 0.26}, "charge_before": 1, "captures": "electron", "zero_phonon_line_eV": 0.83, "relaxation_energy_eV": 0.28, "mean_phonon_energy_meV": 35, "huang_rhys_factor": 8.0, "classical_barrier_to_nonradiative_capture_eV": 0.27, "emission_peak_if_radiative_eV": 0.55, "emission_width_at_300_K_eV": 0.3}}}, "DD-RSH-CAM": {"method": {"name": "DD-RSH-CAM supercell at one k-point, with the atoms relaxed from where r²SCAN+rVV10 left them after a search in PBEsol, and corrected for its size, with r²SCAN+rVV10's changes of energy in a larger supercell of 96 atoms at four k-points", "program": "Our DFT code, after the semilocal runs in VASP 6.6.1, with our own scripts for the search, the relaxations and the size correction", "known_error": "As it's run here, against 9 measured levels of interstitials (all in Si or Ge), this method was 0.23 eV off on average, or 20% of the gap (54% at worst), and mostly too high, where guessing mid-gap is 26% off. Any that it didn't find in the gap (2) count as at its edge. That missed our pass mark, since it lacked over a fifth of the levels. It gave no value for 1 more. The tests of the method as it's run here weren't blind: the calculation, and our rules for which values count, were refined after results on those cases had been seen, though nothing was fitted to them."}, "values": {"host_band_gap_eV": 1.18, "stable_charges": [1, 0], "transition_levels": [{"charges": "+1/0", "above_valence_band_eV": 0.41, "below_conduction_band_eV": 0.77}]}}}, "formation_energy_from_the_elements_in_mid_gap": {"about": "The guest comes from its element at 0 K, and any atom that it replaces returns to its own, so no compound limits their chemical potentials. The Fermi level is in the middle of HSE06's gap, and each method has its own lowest charge there. The elements have r²SCAN's structures and magnetic orders in each method, but for weak moments and moves worth under 0.05 eV, and any change that r²SCAN found in a larger supercell is added in each. Unless it's noted otherwise, the r²SCAN and rev-vdW-DF2 values are VASP's, shifted by our DFT code's difference from it on single points in r²SCAN. The HSE06 value comes from the same code and supercells as its levels, with no dispersion forces. The rev-vdW-DF2 value comes from single points in VASP on r²SCAN's structures and spins, at each charge within 0.5 eV of the lowest in r²SCAN. HSE06's and rev-vdW-DF2's formation energies haven't been checked against measurements.", "r²SCAN+rVV10": {"program": "VASP, shifted towards our DFT code", "charge": 0, "energy_eV": 2.2}, "HSE06": {"program": "our DFT code", "charge": 0, "energy_eV": 2.54, "by_charge_with_fermi_level_at_valence_band_top_eV": {"+1": 2.22, "0": 2.54}}, "rev-vdW-DF2": {"program": "VASP, shifted towards our DFT code", "charge": 0, "energy_eV": 2.33}, "agreement": {"on_the_sign": "they agree", "spread_eV": 0.34, "spread_as_percent_of_the_mean_size": 14}}, "explaining_quantities": {"about": "These are for the first supercell, and the charges that came out stable, except those whose energy is only an estimate. Each functional relaxes from the last one's structure, and stops once it's predicted to gain under 8 meV more (16 in r²SCAN, after its first step), so distances may be a few hundredths of an Å off its own minimum, or still the last one's. One k-point can split bonds that should be equal, by as much as 6% for a soft centre in a narrow gap, and so a splitting of that size doesn't show a real distortion. A guest's move off its site may be false too. Orbitals are Kohn–Sham ones at the supercell's one k-point, which misses the band edges, and count from that functional's own valence-band top with no correction for the cell's charge, so they aren't transition levels. The nearest atoms needn't all be bonded.", "host_band_edges_on_r²SCAN+rVV10's_structure_with_the_mean_potentials_aligned": {"r²SCAN+rVV10": {"valence_band_top_eV": 0.0, "conduction_band_bottom_eV": 0.81}, "HSE06": {"valence_band_top_eV": -0.21, "conduction_band_bottom_eV": 0.93}}, "host_static_permittivity_in_r²SCAN_principal_values": [13.2, 13.2, 13.2], "r²SCAN+rVV10": {"moments_and_shares": "within VASP's atomic spheres", "by_charge": {"+1": {"is_settled": false, "nearest_atoms_Å": {"P": [1.61], "In": [2.21, 2.22, 3.6]}, "largest_move_of_a_host_atom_Å": 0.66, "the_cell's_moment_μB": 2, "moment_on_the_guest_μB": 0.41, "highest_filled_orbital": {"eV": -0.19, "percent_on_the_guest": 16}, "lowest_empty_orbital": {"eV": 0.31, "percent_on_the_guest": 37}}, "0": {"nearest_atoms_Å": {"P": [1.63], "In": [2.14, 2.16, 3.55]}, "largest_move_of_a_host_atom_Å": 0.59, "the_cell's_moment_μB": 1, "moment_on_the_guest_μB": 0.1, "highest_filled_orbital": {"eV": 0.12, "percent_on_the_guest": 38}, "lowest_empty_orbital": {"eV": 1.33, "percent_on_the_guest": 12}}}}, "HSE06": {"moments_and_shares": "Hirshfeld's and Voronoi's, in our DFT code", "by_charge": {"+1": {"no_atom_moved_in_this_functional": true, "nearest_atoms_Å": {"P": [1.61], "In": [2.21, 2.22, 3.6]}, "largest_move_of_a_host_atom_Å": 0.66, "the_cell's_moment_μB": 2, "moment_on_the_guest_μB": 0.53, "highest_filled_orbital": {"eV": -0.29, "percent_on_the_guest": 11}, "lowest_empty_orbital": {"eV": 0.75, "percent_on_the_guest": 33}}, "0": {"nearest_atoms_Å": {"P": [1.62], "In": [2.13, 2.16, 3.55]}, "largest_move_of_a_host_atom_Å": 0.6, "the_cell's_moment_μB": 1, "moment_on_the_guest_μB": 0.13, "highest_filled_orbital": {"eV": 0.02, "percent_on_the_guest": 13}, "lowest_empty_orbital": {"eV": 1.79, "percent_on_the_guest": 9}}}}, "DD-RSH-CAM": {"moments_and_shares": "Hirshfeld's and Voronoi's, in our DFT code", "by_charge": {"+1": {"no_atom_moved_in_this_functional": true, "nearest_atoms_Å": {"P": [1.61], "In": [2.21, 2.22, 3.6]}, "largest_move_of_a_host_atom_Å": 0.66, "the_cell's_moment_μB": 2, "moment_on_the_guest_μB": 0.59, "highest_filled_orbital": {"eV": -0.27, "percent_on_the_guest": 10}, "lowest_empty_orbital": {"eV": 0.96, "percent_on_the_guest": 35}}, "0": {"nearest_atoms_Å": {"P": [1.62], "In": [2.12, 2.15, 3.55]}, "largest_move_of_a_host_atom_Å": 0.59, "the_cell's_moment_μB": 1, "moment_on_the_guest_μB": 0.14, "highest_filled_orbital": {"eV": 0.05, "percent_on_the_guest": 12}, "lowest_empty_orbital": {"eV": 1.85, "percent_on_the_guest": 9}}}}}, "structure": {"host": {"relaxed_in": "r²SCAN+rVV10", "relaxed_by": "our DFT code", "cell": {"a": 5.934}, "sites": [["In", "4e", 0.2539, 0.2539, 0.2539], ["As", "1a", 0, 0, 0], ["P", "3c", 0, 0.5, 0.5]], "starting_structure": "an ordered model of a disordered alloy, made by putting other elements into a structure from the Materials Project or the Crystallography Open Database and relaxing it with the learned potential PET-OMat"}, "defect_in_r²SCAN+rVV10": {"supercell_vectors_Å": [[-5.934, -5.934, 5.934], [-5.934, 5.934, 5.934], [-5.934, 0.0, -11.868]], "the_16_nearest_atoms_from_the_guest_by_charge_Å": {"+1, not settled": [["P", -0.05, -1.61, 0.02], ["In", 1.44, 0.83, 1.47], ["In", -1.48, 0.83, -1.43], ["In", 1.64, -2.75, -1.64], ["In", -1.7, -2.76, 1.7], ["P", 0.02, 2.11, -3.0], ["P", 3.01, 2.12, -0.01], ["P", -0.06, 2.1, 3.04], ["P", -3.04, 2.12, 0.06], ["In", 1.47, 3.55, -1.47], ["As", -2.88, -0.92, -2.82], ["In", -1.51, 3.54, 1.52], ["As", 2.84, -0.92, 2.87], ["As", 2.89, -0.9, -2.92], ["As", -2.94, -0.89, 2.97], ["In", 4.45, 0.51, -1.35]], "0": [["P", 0.14, -1.61, 0.17], ["In", -1.44, 0.73, -1.4], ["In", 1.43, 0.78, 1.43], ["In", 1.58, -2.79, -1.53], ["In", -1.57, -2.79, 1.59], ["P", 0.02, 2.01, -3.0], ["P", -3.05, 2.03, 0.05], ["P", -0.04, 2.01, 3.06], ["P", 3.05, 2.04, -0.02], ["In", 1.5, 3.43, -1.48], ["In", -1.51, 3.43, 1.52], ["As", -2.85, -1.03, -2.81], ["As", 2.84, -1.0, 2.85], ["As", 2.9, -1.03, -2.91], ["As", -2.9, -1.03, 2.95], ["In", 1.35, 0.4, -4.46]]}}}, "notes": {"on all the methods": ["Charges from +3 to −3 were calculated, in a supercell of 48 atoms whose images lie 10.3 Å apart. There, at one mean-value k-point, away from Γ, VASP relaxed 110 defect structures with PBEsol, and then, with r²SCAN+rVV10, the best at each charge that the defect held. A relaxation stops, often at its first step in the second functional, once it is predicted to gain under 4 meV more in the first or 8 meV in the second (16 after its first step), and that gain is counted. One that runs out of steps may have up to 50 meV left. The size correction (after Kumagai and Oba) uses a static permittivity of 13.2. Of the structures in PBEsol, 48 began from random places, at charges of +2, +1, 0 and −1. Where PBEsol left other forms near the best there, the lowest few were relaxed in r²SCAN+rVV10 too. Last, seven in PBEsol began from the best structure of a nearby charge. That stage found no clearly lower state that is counted.", "Only its likeliest places and some random ones were calculated, so a lower one may have been missed.", "A guest that takes a host atom's site, and leaves that atom between the others, can count as this defect too, but the search often misses such forms. The values aren't compared with those of the two as separate defects, which may cost less.", "Only the nearest neighbours are listed, so longer bonds may be left out.", "Every value leaves out spin–orbit coupling, which in r²SCAN+rVV10 narrows the host's gap by 0.05 eV (6%).", "The host was relaxed with its symmetry kept. On a coarser k-mesh that both codes took, VASP's gap with the supercell's PAW files differs from our DFT code's in HSE06 by −0.004 eV (−0.3%), and in DD-RSH-CAM by −0.033 eV (−2.8%).", "DD-RSH-CAM's share of exact exchange comes from the electronic permittivity in r²SCAN, and wasn't made self-consistent. Fitted to the screening in the random-phase approximation on r²SCAN's bands, its inverse range is 1.20 Å⁻¹.", "The search can still miss a lower structure. In 91 settled defects of a random sample, twelve further random starting structures at each charge that they held lowered the least energy at some Fermi level by over 0.1 eV in 11, in r²SCAN's first supercell. The median of those falls was 0.4 eV (17% of the gap), and the largest 1.9 eV. Counting unstable charges too, 27 of 424 states fell by over 0.1 eV. This record's values include no such further random structures.", "To scale any error here, 0.1 eV is 8.7% of this crystal's gap in HSE06. The tests and other runs of ours that the methods' notes cite mostly used earlier builds of the programs."], "on r²SCAN+rVV10": ["Aligned by the mean electrostatic potential, HSE06's valence-band top lies 0.21 eV below r²SCAN+rVV10's, and its conduction-band bottom 0.12 eV above r²SCAN+rVV10's, whose gap is 0.81 eV with the supercell's settings. Unless it is said below, a deep level stays put while those edges move, so its depth changes by that edge's shift.", "With r²SCAN+rVV10, VASP also relaxed the states that are stable or nearly so in a larger supercell, of 96 atoms whose images lie 14.5 Å apart, and corrected them likewise. That changed their energies by −0.09 eV at +2, −0.04 eV at +1, +0.03 eV at 0 and +0.02 eV at −1. In that cell they and the perfect crystal were last relaxed with four k-points in place of one, which by itself changed their energies by up to 0.09 eV. The results include those changes, while the structures and the relaxation that follows a capture are the first cell's. Any other charge takes the change of the nearest one that was repeated. Counting from the valence-band top, the first cell alone gave (+1/0) at 0.29 eV.", "No negative state was found to be stable in the gap (though the crossing (0/−1) lies only 0.16 eV inside the conduction band).", "At a charge of 0, with one unpaired electron and 54% of the atoms' spin on one P, it has 1 P at 1.63 Å. At a charge of +1, with two unpaired electrons and 70% of the atoms' spin on one N and one P, it has 1 P at 1.61 Å.", "At a charge of +3 it or the atoms near it can rearrange, but the best such structure that was found misses being stable by 0.77 eV where it comes nearest: it has 1 P at 1.55 Å, and one P atom has moved 1.2 Å away from it.", "From its element at 0 K, whatever else that would form, it costs 1.03 eV less.", "At a charge of +1 the defect can capture an electron from the conduction-band bottom, which frees 0.78 eV. The atoms then move, by 3.2 amu^½ Å in mass-weighted distance, and give 0.26 eV to phonons, so the emission peaks at 0.53 eV. Of that relaxation, 0.04 eV is the correction for the cell's size, mostly for the ions' polarisation beyond it. The motion and its forces are only those within the cell. By the forces that set off that motion, the phonons' mean energy is 36 meV, and so the Huang–Rhys factor is 7.1. That makes the band 0.23 eV wide at half its height in the cold, and 0.29 eV at 300 K. The two states' parabolas cross 0.27 eV up, which is the classical barrier to capture without light. Any error in HSE06's gap passes into these energies. Stiff modes rule the phonons' mean energy, so the Huang–Rhys factor is a lower bound. In our tests of an earlier version of this method in GaN, emission peaks were 0.15 to 0.9 eV too low, or 4 to 26% of its gap.", "The spin isn't settled, since in the first supercell, with no unpaired electrons the charge of +1 lies only about 0.07 eV higher than with two.", "With the Fermi level at the valence-band top, the formation energy is 7.00 eV at a charge of −2 and 8.25 eV at −3. By these runs those charges are never stable, and in a larger cell the defect may not keep them.", "N₂ is taken as no richer than at 1000 K and 1 bar, and all else is at 0 K.", "The chemical potentials rest on energies at 0 K in r²SCAN+rVV10, by our DFT code, of the elements, the host and any competing phases, each relaxed within its symmetry and searched for lower magnetic states in small cells. Those phases were picked from lists of known and predicted crystals by earlier calculations and learned potentials' estimates, so one may have been missed. Unmeasured cells that seem to be only the host with a little of the guest weren't counted."], "on HSE06": ["Our DFT code then relaxed the perfect cell and eight of the defect's structures in HSE06, on the same lattice but without dispersion forces. The perfect cell's atoms hardly moved. The valence-band top and the gap of 1.15 eV are HSE06's by our DFT code for the crystal's own cell, whose atoms were relaxed likewise, but on a k-mesh and with its symmetry kept. That hardly changed the gap.", "At each structure's end our DFT code searched for a lower electronic state, with the net spin free. The atoms were held in that search, so it can miss a state that is lower only once they have moved. For the states that count it found none more than 0.03 eV lower.", "With r²SCAN+rVV10, VASP also relaxed the states that are stable or nearly so in a larger supercell, of 96 atoms whose images lie 14.5 Å apart, and corrected them likewise. That changed their energies by −0.09 eV at +2, −0.04 eV at +1, +0.03 eV at 0 and +0.02 eV at −1. In that cell they and the perfect crystal were last relaxed with four k-points in place of one, which by itself changed their energies by up to 0.09 eV. HSE06 wasn't run in that cell, and its energies at those charges are given the same changes. Any other charge takes the change of the nearest one that was repeated.", "As the Fermi level rises through the gap, the defect's charge goes from +1 to 0. (+1/0) lies 0.32 eV above the valence-band top and 0.83 eV below the conduction-band bottom. No negative state was found to be stable in the gap (though the crossing (0/−1) lies only 0.17 eV inside the conduction band).", "Counting from the valence-band top, the study from r²SCAN+rVV10's energies, in the same gap, has (+1/0) at 0.36 eV.", "At a charge of 0, with one unpaired electron and 57% of the atoms' spin on one P, it has 1 P at 1.62 Å. At a charge of +1, with two unpaired electrons and 66% of the atoms' spin on one P and one N, it has 1 P at 1.61 Å.", "The defect's own relaxation in HSE06 gained 0.05 eV at +3, 0.03 eV at +2, 0.00 eV at +1, 0.01 eV at 0, 0.02 eV at −1, 0.00 eV at −2 and 0.01 eV at −3.", "At a charge of +1 the defect can capture an electron from the conduction-band bottom, which frees 0.83 eV. The atoms then move, by 3.1 amu^½ Å in mass-weighted distance, and give 0.28 eV to phonons, so the emission peaks at 0.55 eV. Of that relaxation, 0.04 eV is the correction for the cell's size, mostly for the ions' polarisation beyond it. The motion and its forces are only those within the cell. By the forces that set off that motion, the phonons' mean energy is 35 meV, and so the Huang–Rhys factor is 8.0. That makes the band 0.23 eV wide at half its height in the cold, and 0.30 eV at 300 K. The two states' parabolas cross 0.27 eV up, which is the classical barrier to capture without light. Any error in HSE06's gap passes into these energies. Stiff modes rule the phonons' mean energy, so the Huang–Rhys factor is a lower bound. This hybrid's light, as it's calculated here, wasn't checked against measurement.", "The search can miss holes that are trapped on separate anions, and the hybrid was given a further start for them only where its notes say so, on one choice of atoms. So a state with several holes may lie lower than any here, by some tenths of an eV or more, which would move or add levels on the valence band's side."], "on DD-RSH-CAM": ["Our DFT code then relaxed the perfect cell and eight of the defect's structures in DD-RSH-CAM, on the same lattice but without dispersion forces. The perfect cell's atoms hardly moved. The valence-band top and the gap of 1.18 eV are DD-RSH-CAM's by our DFT code for the crystal's own cell, whose atoms were relaxed likewise, but on a k-mesh and with its symmetry kept. That hardly changed the gap. DD-RSH-CAM's share of exact exchange falls from 100% at short range to 10% at long range, which is the inverse of the crystal's electronic permittivity, and is half way between at 0.4 Å.", "At each structure's end our DFT code searched for a lower electronic state, with the net spin free. The atoms were held in that search, so it can miss a state that is lower only once they have moved. For the states that count it found none more than 0.03 eV lower.", "With r²SCAN+rVV10, VASP also relaxed the states that are stable or nearly so in a larger supercell, of 96 atoms whose images lie 14.5 Å apart, and corrected them likewise. That changed their energies by −0.09 eV at +2, −0.04 eV at +1, +0.03 eV at 0 and +0.02 eV at −1. In that cell they and the perfect crystal were last relaxed with four k-points in place of one, which by itself changed their energies by up to 0.09 eV. DD-RSH-CAM wasn't run in that cell, and its energies at those charges are given the same changes. Any other charge takes the change of the nearest one that was repeated.", "As the Fermi level rises through the gap, the defect's charge goes from +1 to 0. (+1/0) lies 0.41 eV above the valence-band top and 0.77 eV below the conduction-band bottom. No negative state was found to be stable in the gap (though the crossing (0/−1) lies only 0.19 eV inside the conduction band).", "Counting from the valence-band top, the study from r²SCAN+rVV10's energies, in HSE06's gap of 1.1 eV, has (+1/0) at 0.36 eV. That puts (+1/0) 0.78 eV below HSE06's conduction-band bottom.", "At a charge of 0, with one unpaired electron and 56% of the atoms' spin on one P, it has 1 P at 1.62 Å. At a charge of +1, with two unpaired electrons and 69% of the atoms' spin on one P and one N, it has 1 P at 1.61 Å.", "At a charge of +3 it can rearrange, but the best such structure that was found misses being stable by 0.73 eV where it comes nearest: it has 1 P at 1.53 Å, and one P atom has moved 1.2 Å away from it.", "The defect's own relaxation in DD-RSH-CAM gained 0.04 eV at +3, 0.03 eV at +2, 0.00 eV at +1, 0.02 eV at 0, 0.02 eV at −1, 0.01 eV at −2 and 0.02 eV at −3.", "At a charge of +1 the defect can capture an electron from the conduction-band bottom, which frees 0.77 eV. The atoms then move, by 3.1 amu^½ Å in mass-weighted distance, and give 0.29 eV to phonons, so the emission peaks at 0.48 eV. Of that relaxation, 0.04 eV is the correction for the cell's size, mostly for the ions' polarisation beyond it. The motion and its forces are only those within the cell. By the forces that set off that motion, the phonons' mean energy is 28 meV, and so the Huang–Rhys factor is 10. That makes the band 0.21 eV wide at half its height in the cold, and 0.30 eV at 300 K. The two states' parabolas cross 0.20 eV up, which is the classical barrier to capture without light. Any error in DD-RSH-CAM's gap passes into these energies. Stiff modes rule the phonons' mean energy, so the Huang–Rhys factor is a lower bound. This hybrid's light, as it's calculated here, wasn't checked against measurement.", "The search can miss holes that are trapped on separate anions, and the hybrid was given a further start for them only where its notes say so, on one choice of atoms. So a state with several holes may lie lower than any here, by some tenths of an eV or more, which would move or add levels on the valence band's side."]}, "run_times": ["HSE06 single point, with a search for lower states, in our DFT code, 2 runs (48 to 49 atoms): 270 to 657 s each on 8 vCPUs (AMD EPYC, Intel Xeon).", "HSE06 relaxation, with a search for lower states, in our DFT code, 10 runs (48 to 49 atoms): 178 to 1,971 s each on 8 vCPUs (AMD EPYC, Intel Xeon).", "HSE06 band edges of the host in our DFT code, 2 runs (8 atoms): 13 to 30 s each on 16 vCPUs (AMD EPYC, Intel Xeon).", "HSE06 relaxation of the host's own cell in our DFT code (8 atoms): 31 s on 8 vCPUs (Intel Xeon).", "DD-RSH-CAM single point, with a search for lower states, in our DFT code, 2 runs (48 to 49 atoms): 601 to 664 s each on 8 vCPUs (AMD EPYC, Intel Xeon).", "DD-RSH-CAM relaxation, with a search for lower states, in our DFT code, 10 runs (48 to 49 atoms): 323 to 3,062 s each on 8 vCPUs (AMD EPYC, Intel Xeon).", "DD-RSH-CAM band edges of the host in our DFT code, 2 runs (8 atoms): 18 to 19 s each on 16 vCPUs (AMD EPYC).", "DD-RSH-CAM relaxation of the host's own cell in our DFT code (8 atoms): 18 s on 8 vCPUs (AMD EPYC).", "HSE06 single point of a reference in our DFT code (2 atoms): 8 s on 8 vCPUs (AMD EPYC).", "r²SCAN+rVV10 single point, with a search for lower states, in our DFT code, 3 runs (48 to 49 atoms): 201 to 275 s each on 8 vCPUs (Intel Xeon).", "r²SCAN+rVV10 single point of a reference in our DFT code (2 atoms): 3 s on 8 vCPUs (AMD EPYC)."]}